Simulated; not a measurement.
{"formula": "PtAsO4", "space_group": "I4_1md", "property": "Bader charges", "method": {"name": "r²SCAN, with Bader's analysis of the density", "program": "our DFT code", "known_error": "In our tests on over 100 crystals, our DFT code's and VASP's mean charges of an element differed by 0.01 e in the median, and by about 0.3 e at most, in perchlorates, where our DFT code's match a calculation with all the electrons."}, "notes": ["Sites are numbered by element in the order of the structure's list, and are given only where an element's atoms differ by 0.05 e or more.", "A Bader charge is not an oxidation state: in a salt it's usually smaller, and in an alloy it also counts how the atoms share the space.", "Our own script averages the atoms' charges, and gives any maximum of the density on a bond between two like atoms of a non-metal or metalloid to those atoms.", "Electrons between the atoms, as in an electride, count as an atom's unless the density has a maximum there.", "The values leave out spin–orbit coupling."], "structure": {"cell": {"a": 6.544, "c": 6.058}, "sites": [["Pt", "4a", 0, 0, 0], ["As", "4a", 0, 0, 0.4965], ["O", "8b", 0, 0.189, 0.2624], ["O", "8b", 0, 0.1935, 0.7372]], "relaxed_in": "r²SCAN", "starting_structure": "a calculated one from the Alexandria database"}, "values": {"mean_charges_e": {"Pt": 1.59, "As": 2.43, "O": -1.0}, "charges_of_unlike_sites_e": {"O1": -0.97, "O2": -1.04}, "mean_basin_volumes_Å3": {"Pt": 13.0, "As": 7.8, "O": 11.0}}, "ground_state": {"method": "r²SCAN", "program": "our DFT code", "energy_above_hull_meV_per_atom": 152, "magnetic_order": "none"}, "run_times": {"this_property": ["Our DFT code, r²SCAN single point with Bader charges (12 atoms, 9×9×9 k-mesh): 25 s on 4 vCPUs (AMD EPYC)."]}}